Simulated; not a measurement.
{"formula": "Mg4GaSn", "space_group": "C2/m", "property": "Bader charges", "method": {"name": "r²SCAN, with Bader's analysis of the density", "program": "our DFT code", "known_error": "In our tests on over 100 crystals, our DFT code's and VASP's mean charges of an element differed by 0.01 e in the median, and by about 0.3 e at most, in perchlorates, where our DFT code's match a calculation with all the electrons."}, "notes": ["Sites are numbered by element in the order of the structure's list, and are given only where an element's atoms differ by 0.05 e or more.", "A Bader charge is not an oxidation state: in a salt it's usually smaller, and in an alloy it also counts how the atoms share the space.", "Our own script averages the atoms' charges, and gives any maximum of the density on a bond between two like atoms of a non-metal or metalloid to those atoms.", "Electrons between the atoms, as in an electride, count as an atom's unless the density has a maximum there.", "The values leave out spin–orbit coupling."], "structure": {"cell": {"a": 9.871, "b": 4.299, "c": 6.428, "beta": 109.62}, "sites": [["Mg", "4i", 0.3349, 0, 0.1627], ["Mg", "4i", 0.3399, 0, 0.6793], ["Ga", "2a", 0, 0, 0], ["Sn", "2c", 0, 0, 0.5]], "relaxed_in": "r²SCAN", "starting_structure": "a calculated one from the Alexandria database"}, "values": {"mean_charges_e": {"Mg": 1.27, "Ga": -2.4, "Sn": -2.67}, "charges_of_unlike_sites_e": {"Mg1": 1.24, "Mg2": 1.3}, "mean_basin_volumes_Å3": {"Mg": 9.5, "Ga": 41.5, "Sn": 48.9}}, "ground_state": {"method": "r²SCAN", "program": "our DFT code", "energy_above_hull_meV_per_atom": 129, "magnetic_order": "none"}, "run_times": {"this_property": ["Our DFT code, r²SCAN single point with Bader charges (6 atoms, 784 k-points): 33 s on 4 vCPUs (Intel Xeon)."]}}